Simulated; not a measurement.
{"formula": "FeV(PO4)2F2", "space_group": "P-1", "property": "effective masses", "method": {"name": "r²SCAN+U without spin–orbit coupling or phonons, as the bare bands' conductivity masses, averaged over each edge's carriers at 300 K", "program": "The DFT code and BoltzTraP2 26.3.1"}, "notes": ["A carrier's mass is the harmonic mean over directions.", "The distance to the next band is the least at one k-point, among the states within 0.1 eV of the edge.", "The moments are held in their order, which a real crystal may have lost at 300 K. Another order, even of nearly the same energy, can halve or double a heavy mass.", "These masses can depend strongly on the U, and with the same U two codes differed by a quarter in one of our tests. Real carriers in such a crystal may hop as small polarons, which are left out.", "The remaining notes are on the crystal's structure and ground state.", "In our tests on oxides, the gap in r²SCAN with a U missed measured ones by 0.5 eV on average, and was about as often too wide as too narrow.", "r²SCAN+U can choose the wrong magnetic order, or give one to a crystal that really has none."], "caution": "Some of these results are doubtful; see the notes after them.", "values": {"electron_mass_mₑ": 4.5, "electron_masses_by_direction_mₑ": {"at 2° from a": 1.8, "at 20° from [1−1−1]": 15, "at 13° from the normal to the ac plane": 20}, "electron_density_of_states_mass_mₑ": 5.7, "effective_density_of_conduction_states_at_300_K_per_cm3": 3.4e+20, "distance_to_the_next_conduction_band_of_its_spin_eV": 0.01, "hole_mass_mₑ": 5.9, "hole_masses_by_direction_mₑ": {"at 20° from c": 2.6, "at 12° from the normal to the ac plane": 13, "at 21° from the normal to the bc plane": 24}, "hole_density_of_states_mass_mₑ": 6.7, "effective_density_of_valence_states_at_300_K_per_cm3": 4.3e+20, "distance_to_the_next_valence_band_of_its_spin_eV": 0.11}, "structure": {"cell": {"a": 4.977, "b": 5.143, "c": 7.241, "alpha": 69.37, "beta": 70.36, "gamma": 87.84}, "sites": [["Fe", "1a", 0, 0, 0], ["V", "1h", 0.5, 0.5, 0.5], ["P", "2i", 0.1336, 0.3692, 0.2484], ["O", "2i", 0.1387, 0.1248, 0.1794], ["O", "2i", 0.1633, 0.6486, 0.5766], ["O", "2i", 0.1843, 0.6525, 0.0759], ["O", "2i", 0.3612, 0.3373, 0.3566], ["F", "2i", 0.3587, 0.1873, 0.7445]], "relaxed_in": "r²SCAN+U (U = 2.5 eV on Fe and 1 eV on V)", "starting_structure": "a calculated one from the Alexandria database"}, "ground_state": {"method": "r²SCAN+U", "program": "dft", "energy_above_hull_meV_per_atom": 41, "magnetic_order": "antiferromagnetic"}, "notes_on_the_results": {"notes": ["The magnetic cell is twice as large as the crystal's primitive cell. That folds the bands, so the next band can be the same one, brought from another wavevector."], "on_the_method": {"known_error": "We have no test on magnets or on bands as narrow as its electrons' and holes', whose masses depend strongly on the functional and the U, and whose real carriers often hop as small polarons."}}, "run_times": {"this_property": ["r²SCAN+U single point with band energies, 5 runs (28 atoms, 120 k-points, spin-polarised): from 45 s (bands at 91 k-points) to 85 s (bands at 297 k-points) on 16 vCPUs (AMD EPYC), summing to 5.8 min.", "BoltzTraP2, band interpolation and Boltzmann transport (28 atoms, 24 bands, 619 irreducible k-points): 21 s on 4 vCPUs (Intel Xeon).", "Together these used 95 vCPU-minutes."]}}